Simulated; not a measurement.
{"formula": "K2CoSi3O8", "space_group": "P1", "property": "refractive index and optical absorption", "method": {"name": "r²SCAN+U by independent particles, moved to HSE06's gap, without excitons, local fields, phonons or spin–orbit coupling", "program": "dft", "known_error": "We have no test on magnets, and in our tests on 54 other crystals with direct gaps over 1.2 eV, it missed the refractive index measured below the gap by 3% on average."}, "notes": ["In a magnet one shift for all transitions is crude, and those within an ion's own shell, which colour many such crystals, are missing.", "The onsets share the error of HSE06's gap. In our tests on 44 magnetic insulators of 3d metals, HSE06 missed the measured gap, mostly an edge of absorption, by 0.7 eV on average, and was usually too wide.", "The remaining notes are on the crystal's structure and ground state.", "In our tests on oxides, the gap in r²SCAN with a U missed measured ones by 0.5 eV on average, and was about as often too wide as too narrow.", "r²SCAN+U can choose the wrong magnetic order, or give one to a crystal that really has none."], "caution": "The crystal's structure or ground state is in some doubt; see the notes after the results.", "structure": {"cell": {"a": 5.155, "b": 6.748, "c": 6.775, "alpha": 85.47, "beta": 68.78, "gamma": 67.56}, "sites": [["K", "1a", 0, 0, 0], ["K", "1a", 0.4545, 0.5968, 0.3903], ["Co", "1a", 0.1616, 0.1803, 0.4252], ["Si", "1a", 0.3355, 0.3929, 0.9527], ["Si", "1a", 0.6629, 0.0104, 0.6046], ["Si", "1a", 0.8017, 0.5908, 0.8022], ["O", "1a", 0.3784, 0.2592, 0.1483], ["O", "1a", 0.404, 0.964, 0.5645], ["O", "1a", 0.4626, 0.5879, 0.9301], ["O", "1a", 0.5246, 0.2495, 0.7292], ["O", "1a", 0.7638, 0.8422, 0.7814], ["O", "1a", 0.9437, 0.005, 0.3981], ["O", "1a", 0.967, 0.4646, 0.5771], ["O", "1a", 0.9807, 0.5035, 0.9713]], "relaxed_in": "r²SCAN+U (U = 2.3 eV on Co)", "starting_structure": "a guess, made by putting other elements into another crystal's structure, and relaxing or resizing it with learned potentials"}, "values": {"refractive_index_at_long_wavelengths": 1.58, "electronic_permittivity": 2.49, "refractive_index_at_589_nm": 1.59, "refractive_index_at_589_nm_by_polarisation": {"at 59° from a": 1.59, "at 34° from a": 1.59, "at 46° from c": 1.6}, "birefringence_at_long_wavelengths": 0.01, "birefringence_at_589_nm": 0.01, "abbe_number": 58, "onset_of_direct_absorption_at_1_per_μm_eV": 4.81, "onset_above_band_gap_eV": 0.43, "onset_of_direct_absorption_at_10_per_μm_eV": 6.7, "direct_absorption_at_589_nm_per_μm": 0, "efficiency_of_an_ideal_solar_cell_0.5_μm_thick_by_direct_absorption_percent": 0.0}, "ground_state": {"method": "r²SCAN+U", "program": "dft", "energy_above_hull_meV_per_atom": 0, "magnetic_order": "ferromagnetic", "kind_of_order_is_decided_in_this_method": false}, "notes_on_the_results": {"notes": ["Every transition is moved up by 0.79 eV, which makes the least direct gap 4.51 eV, as in HSE06. The band gap in HSE06 is 4.37 eV, and without a phonon or the flip of a spin nothing is absorbed between the two.", "The transition across r²SCAN+U's least direct gap, at Γ, is forbidden or nearly so: its Kane energy 2|p|²/m is under 0.01 eV. The first transition at that point whose mean Kane energy is 1 eV or more lies 2.41 eV higher.", "Direct absorption that is under 1 per μm, but can still matter in a thick piece, begins at the least direct gap of 4.51 eV.", "Some polarisation reaches 1 per μm at 4.79 eV, and each has done so by 5.05 eV. But they don't all reach it at once until 5.87 eV.", "Up to 12 eV, the mean ε₂, smoothed by 0.1 eV, has a peak of 2.2 at 11.2 eV.", "The remaining notes are on the crystal's structure and ground state.", "The magnetic order is undecided, since the lowest states are too close to rank with confidence.", "The gap depends on the order: in r²SCAN+U and on the same k-points, another state, with opposed spins and no net moment, has a gap that is 0.08 eV wider."]}, "run_times": {"this_property": ["HSE06 single point with band energies (14 atoms, 36 k-points, bands at 6 k-points, spin-polarised): 39 s on 16 vCPUs (AMD EPYC).", "r²SCAN+U single point with independent-particle optics (14 atoms, 240 k-points, 120-point k-mesh for the optics, 98 bands, k·p interpolation between the k-points, spin-polarised): 62 s on 16 vCPUs (AMD EPYC).", "r²SCAN+U single point with independent-particle optics (14 atoms, 240 k-points, 1 k-point for the optics, 30 empty bands, spin-polarised): 2.4 min on 16 vCPUs (Intel Xeon).", "Together these used 66 vCPU-minutes."]}}